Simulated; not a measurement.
{"material": "amorphous Si₈₁P₁₉ oxide", "family": "silicate glasses and oxynitrides", "design": {"base": "Si", "second": "P", "second_percent": 19, "third": null, "third_percent": 0, "fourth": null, "fourth_percent": 0, "nitrogen": 0}, "nominal_atomic_percent": {"O": 67.69, "P": 6.14, "Si": 26.17}, "method": "One cell of this glass, which learned potentials quenched from the melt and DFT then relaxed. One cell's values scatter about the glass's. Springs kept the hot anions from pairing. So fast a quench leaves more disorder than a real glass has, and the composition may really crystallise or unmix. VASP then calculated the cells in r²SCAN+rVV10 at one k-point, without spin. A learned potential proposes how the ions follow a strain or a field, and directions in which it slides are pinned. That can leave one cell's modulus a fifth too high. The moduli are Voigt's averages, an upper bound. Neighbours are counted within 1.32 times the cation's usual distance to its three nearest anions, and their means are over the cations. The mean bond length averages each kind of bond's median. The formation energy is from the elements' crystals and molecules, with no correction. The electrons' responses are plain r²SCAN's. The spectrum is of independent electrons on a finer mesh, with the empty bands raised by HSE06's shift. Tauc's line is fitted where α is 30,000 to 200,000 per cm, and no gap is given where it ends well below the cells' lowest transitions. The index is at 633 nm, from ε∞ in a finite field, with that spectrum's dispersion.", "check_against_measurements": {"summary": "Against measurements on dense films and bulk glasses of oxides and oxynitrides, this method's mean error, and its root-mean-square error in a change, were: density 1% low and 5% (45 cases); Young's modulus 18% low and 21% (29 cases); index 1% high and 3% (34 cases); dielectric constant κ 3% low and 37% (76 cases); Tauc gap 13% low and 23% (31 cases, and 1 with no value). Over amorphous materials of all sorts, they were 1% high and 2% for 50 bond lengths, and 1% high and 13% for 53 coordination numbers. No formation energy or thermal conductivity was compared.", "properties": {"density": {"bar": "met", "least_change_taken_as_resolved": "12%"}, "Young's modulus": {"bar": "missed, with an error in a change of 21% (23% among films), against a bar of 11% and 64% for predicting no change", "least_change_taken_as_resolved": "26%"}, "refractive index": {"bar": "missed, with an error in a change of 4.1% among films, against a bar of 3.5% and 19% for predicting no change", "least_change_taken_as_resolved": "7%"}, "dielectric constant κ": {"bar": "missed, with an error in a change of 37% (45% among films), against a bar of 15% and 90% for predicting no change", "least_change_taken_as_resolved": "45%"}, "Tauc gap": {"bar": "missed, with an error in a change of 23%, against a bar of 9% and 39% for predicting no change", "least_change_taken_as_resolved": "26%"}, "mean bond length": {"bar": "missed, with an error in a change of 2.7% among films, against a bar of 2% and 22% for predicting no change", "least_change_taken_as_resolved": "4%"}, "mean coordination number": {"bar": "missed, with an error in a change of 13% (15% among films), against a bar of 10% and 69% for predicting no change", "least_change_taken_as_resolved": "17%"}}}, "atoms_in_the_cell": {"O": 67, "P": 6, "Si": 26}, "density_g_per_cm3": 2.156, "youngs_modulus_gpa": 55.48, "mean_coordination": 4.0, "mean_bond_length_angstrom": 1.609, "formation_energy_ev_per_atom": -2.819, "static_dielectric_constant": 3.689, "refractive_index": 1.448, "tauc_gap_ev": 7.987, "bulk_modulus_gpa": 31.557, "shear_modulus_gpa": 22.983, "electronic_dielectric_constant": 2.076, "hse06_gap_between_levels_at_gamma_ev": 5.726, "failures": [], "structure_from_the_learned_potential": {"cubic_cell_side_angstrom": 11.497, "positions_angstrom": {"O": [[6.18, 10.604, 4.902], [7.357, 9.464, 7.865], [5.109, 11.468, 0.238], [1.389, 4.413, 7.554], [0.255, 7.963, 8.523], [11.489, 10.52, 8.906], [2.872, 8.304, 3.745], [9.787, 0.906, 7.971], [7.259, 5.281, 11.236], [3.07, 7.754, 6.416], [4.88, 8.497, 8.149], [5.279, 8.177, 4.996], [9.821, 4.956, 11.235], [2.025, 1.786, 5.723], [2.113, 10.627, 1.427], [0.341, 0.021, 6.558], [4.634, 5.53, 3.997], [1.117, 9.137, 10.833], [9.243, 7.6, 7.577], [5.971, 10.258, 9.839], [8.381, 7.891, 0.924], [6.082, 3.142, 8.145], [6.207, 3.979, 5.431], [7.381, 7.661, 10.019], [3.968, 9.252, 11.056], [0.678, 4.623, 9.996], [2.472, 6.324, 2.392], [10.887, 3.168, 8.573], [7.91, 8.641, 5.492], [0.632, 7.115, 4.043], [2.794, 1.193, 11.461], [8.464, 10.383, 1.696], [10.104, 1.829, 2.434], [8.183, 3.321, 9.788], [6.233, 9.346, 0.667], [2.998, 5.68, 11.352], [9.916, 7.311, 10.152], [0.872, 1.339, 1.793], [2.398, 9.288, 8.503], [3.405, 1.359, 2.478], [3.683, 3.513, 5.179], [0.737, 4.977, 0.996], [4.668, 1.671, 9.696], [10.85, 2.4, 6.09], [3.638, 10.13, 5.429], [8.454, 3.02, 0.822], [4.977, 2.504, 0.712], [4.436, 1.125, 5.473], [7.282, 5.415, 8.586], [5.217, 3.177, 3.252], [9.508, 0.661, 0.099], [0.495, 3.287, 3.435], [9.084, 9.707, 10.731], [8.586, 3.264, 7.269], [1.177, 8.296, 1.862], [5.276, 10.985, 7.367], [3.643, 2.396, 7.458], [3.031, 3.868, 1.781], [11.006, 2.768, 0.102], [3.001, 6.708, 8.863], [11.022, 10.2, 1.059], [10.69, 5.578, 8.236], [9.728, 10.024, 6.895], [5.199, 6.314, 10.087], [3.894, 4.2, 9.343], [6.977, 8.731, 3.095], [0.161, 0.868, 4.102]], "P": [[5.129, 4.241, 4.476], [1.686, 7.466, 3.11], [3.466, 2.238, 5.946], [0.278, 4.461, 8.485], [5.213, 9.995, 11.19], [0.075, 1.971, 2.976]], "Si": [[4.897, 11.071, 5.79], [2.324, 5.205, 1.247], [4.399, 1.356, 11.232], [9.562, 10.609, 0.514], [2.32, 0.718, 1.446], [6.767, 6.167, 9.949], [6.598, 9.028, 4.626], [10.387, 7.131, 8.608], [1.009, 9.565, 0.888], [3.321, 8.041, 7.997], [9.957, 2.434, 7.45], [3.72, 5.716, 9.918], [3.695, 8.509, 5.133], [4.17, 2.785, 2.105], [10.686, 11.087, 7.619], [5.848, 9.771, 8.292], [8.403, 4.154, 11.164], [9.752, 2.053, 0.848], [8.704, 8.121, 10.831], [11.308, 4.341, 11.362], [0.465, 1.322, 5.636], [4.597, 2.923, 8.682], [7.512, 9.076, 1.649], [7.526, 3.81, 8.372], [8.555, 8.918, 6.941], [0.957, 9.245, 9.23]]}}, "structure_relaxed_by_dft": {"cubic_cell_side_angstrom": 11.526, "positions_angstrom": {"O": [[6.172, 10.616, 4.928], [7.342, 9.469, 7.878], [5.01, 11.497, 0.164], [1.366, 4.483, 7.577], [0.238, 7.966, 8.563], [11.5, 10.528, 8.939], [2.876, 8.298, 3.772], [9.824, 0.917, 8.025], [7.307, 5.323, 11.269], [3.064, 7.758, 6.444], [4.872, 8.518, 8.172], [5.281, 8.187, 5.032], [9.88, 5.001, 11.305], [2.015, 1.75, 5.819], [2.142, 10.671, 1.378], [0.308, 11.517, 6.578], [4.73, 5.51, 4.076], [1.128, 9.138, 10.855], [9.248, 7.625, 7.607], [5.965, 10.277, 9.862], [8.357, 7.928, 0.927], [6.134, 3.182, 8.264], [6.068, 3.759, 5.507], [7.373, 7.713, 10.053], [4.031, 9.185, 11.117], [0.678, 4.639, 10.022], [2.538, 6.366, 2.355], [10.934, 3.184, 8.588], [7.918, 8.658, 5.505], [0.655, 7.07, 3.981], [2.742, 1.252, 11.457], [8.538, 10.39, 1.752], [10.178, 1.899, 2.47], [8.27, 3.367, 9.839], [6.283, 9.504, 0.685], [3.029, 5.689, 11.366], [9.901, 7.344, 10.186], [0.887, 1.339, 1.821], [2.384, 9.308, 8.519], [3.446, 1.363, 2.43], [3.6, 3.416, 4.984], [0.781, 4.988, 1.003], [4.58, 1.675, 9.635], [10.871, 2.384, 6.115], [3.628, 10.129, 5.453], [8.5, 3.058, 0.848], [4.974, 2.506, 0.627], [4.402, 1.086, 5.469], [7.362, 5.452, 8.624], [5.274, 3.201, 3.179], [9.551, 0.676, 0.169], [0.594, 3.268, 3.489], [9.105, 9.754, 10.791], [8.619, 3.272, 7.311], [1.231, 8.336, 1.869], [5.26, 11.008, 7.391], [3.73, 2.532, 7.36], [3.075, 3.885, 1.769], [11.049, 2.793, 0.116], [2.999, 6.74, 8.903], [11.08, 10.22, 1.054], [10.68, 5.588, 8.305], [9.704, 10.065, 6.948], [5.23, 6.294, 10.074], [3.873, 4.217, 9.341], [6.952, 8.771, 3.104], [0.181, 0.864, 4.121]], "P": [[5.108, 4.159, 4.475], [1.721, 7.468, 3.088], [3.457, 2.228, 5.898], [0.264, 4.492, 8.516], [5.218, 10.02, 11.214], [0.12, 1.982, 3.011]], "Si": [[4.884, 11.078, 5.812], [2.368, 5.22, 1.237], [4.345, 1.373, 11.18], [9.61, 10.643, 0.551], [2.327, 0.736, 1.42], [6.804, 6.198, 9.976], [6.598, 9.042, 4.646], [10.386, 7.151, 8.644], [1.039, 9.589, 0.878], [3.314, 8.061, 8.024], [9.992, 2.438, 7.482], [3.737, 5.731, 9.927], [3.691, 8.507, 5.161], [4.212, 2.789, 2.05], [10.692, 11.11, 7.66], [5.841, 9.792, 8.316], [8.46, 4.201, 11.223], [9.798, 2.089, 0.883], [8.7, 8.169, 10.87], [11.361, 4.366, 11.405], [0.455, 1.3, 5.668], [4.609, 2.968, 8.665], [7.527, 9.126, 1.673], [7.588, 3.84, 8.431], [8.553, 8.936, 6.964], [0.946, 9.254, 9.255]]}}, "run_times": ["melt and quench on the learned potential PET-MAD-S 1.6, 6 runs (99 atoms): 4,396 to 11,660 s each on 4 vCPUs (AMD EPYC, Intel Xeon).", "r²SCAN+rVV10 relaxation in VASP, 6 runs (99 atoms): 253 to 893 s each on 16 vCPUs (AMD EPYC, Intel Xeon).", "r²SCAN response to a field in VASP, 4 runs (99 atoms): 623 to 1,872 s each on 16 vCPUs (AMD EPYC, Intel Xeon).", "r²SCAN response to a field in VASP (again, by damped steps, as the Born charges had missed their sum rule), 4 runs (99 atoms): 1,149 to 2,749 s each on 16 vCPUs (AMD EPYC, Intel Xeon).", "r²SCAN+rVV10 force constants in VASP, 4 runs (99 atoms): 405 to 926 s each on 16 vCPUs (AMD EPYC, Intel Xeon).", "r²SCAN+rVV10 elastic constants in VASP, 6 runs (99 atoms): 726 to 920 s each on 16 vCPUs (AMD EPYC, Intel Xeon).", "HSE06 levels in VASP, 4 runs (99 atoms): 120 to 220 s each on 16 vCPUs (AMD EPYC, Intel Xeon).", "r²SCAN optical spectrum in VASP, 4 runs (99 atoms): 397 to 536 s each on 16 vCPUs (AMD EPYC, Intel Xeon)."]}